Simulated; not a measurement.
{"formula": "CsCaUCl6", "space_group": "P-31c", "property": "band gap", "method": {"name": "HSE06, without phonons or spin–orbit coupling", "program": "dft", "known_error": "We have no test on such magnets, and in our tests on four magnetic dioxides of actinides HSE06 missed the measured gap by 0.3 eV on average."}, "notes": ["Spin–orbit coupling, which is left out, splits a partly filled f shell, and may change this gap markedly.", "Coordinates of k are in the reciprocal axes of the conventional cell.", "The remaining notes are on the crystal's structure and ground state.", "The ground state's moments on uranium are the spins alone, without the orbital moments that spin–orbit coupling brings. The real moments on uranium, and their order, may be quite different, or they may vanish.", "r²SCAN+U can choose the wrong magnetic order, or give one to a crystal that really has none."], "caution": "The crystal's structure or ground state is in some doubt; see the notes after the results.", "values": {"band_gap_eV": 3.4, "gap_type": "direct", "valence_top_at": "M", "conduction_bottom_at": "M", "least_direct_gap_eV": 3.4, "band_gap_with_spin_orbit_eV": null, "sizes_of_the_largest_moments_within_atomic_spheres_μB": {"U": 2.72}}, "structure": {"cell": {"a": 7.276, "c": 14.978}, "sites": [["Cs", "2b", 0, 0, 0], ["Ca", "2c", "1/3", "2/3", 0.25], ["U", "2d", "2/3", "1/3", 0.25], ["Cl", "12i", 0.0036, 0.3802, 0.146]], "relaxed_in": "r²SCAN+U (U = 1 eV on uranium)", "starting_structure": "a calculated one from the Alexandria database"}, "ground_state": {"method": "r²SCAN+U", "program": "dft", "energy_above_hull_meV_per_atom": 41, "band_gap_eV": 2.54, "band_gap_with_spin_orbit_eV": 2.3, "magnetic_order": "ferromagnetic", "kind_of_order_is_decided_in_this_method": false}, "notes_on_the_results": {"notes": ["Both edges belong to the majority spin.", "The valence bands are as high at a point near k = (0.33, 0.33, 0.13), to within 0.01 eV.", "HSE06 with spin–orbit coupling isn't set up here for magnets. The change that the coupling makes in r²SCAN+U would leave a gap of 3.16 eV, but what it does to this partly filled shell there needn't hold in HSE06.", "The remaining notes are on the crystal's structure and ground state.", "The magnetic order is undecided, since the lowest states are too close to rank with confidence. The spins lie 7.3 Å or more apart and hardly couple, so they would be paramagnetic at all but the lowest temperatures."]}, "run_times": {"this_property": ["HSE06 single point with band energies (18 atoms, 12 k-points, bands at 5 k-points, spin-polarised): 11 min on 16 vCPUs (Intel Xeon).", "HSE06 single point with band energies (18 atoms, 12 k-points, bands at 5 k-points, spin-polarised): 6.2 min on 32 vCPUs (Intel Xeon).", "PBEsol+U single point, 7 runs (18 atoms, 4 k-points, spin-polarised): 16 s to 4.4 min each on 4 vCPUs (Intel Xeon), summing to 17 min.", "PBEsol+U search for the lowest filling of the orbitals (18 atoms, 4 k-points, spin-polarised, light settings): 8.1 min on 4 vCPUs (Intel Xeon).", "Together these used 7.8 vCPU-hours."]}}